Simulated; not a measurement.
{"formula": "ZrCuGa5", "space_group": "P4/mmm", "property": "Bader charges", "method": {"name": "r²SCAN, with Bader's analysis of the density", "program": "our DFT code", "known_error": "In our tests on over 100 crystals, our DFT code's and VASP's mean charges of an element differed by 0.01 e in the median, and by about 0.3 e at most, in perchlorates, where our DFT code's match a calculation with all the electrons."}, "notes": ["Sites are numbered by element in the order of the structure's list, and are given only where an element's atoms differ by 0.05 e or more.", "A Bader charge is not an oxidation state: in a salt it's usually smaller, and in an alloy it also counts how the atoms share the space.", "Our own script averages the atoms' charges, and gives any maximum of the density on a bond between two like atoms of a non-metal or metalloid to those atoms.", "Electrons between the atoms, as in an electride, count as an atom's unless the density has a maximum there."], "values": {"mean_charges_e": {"Zr": 1.34, "Cu": -0.32, "Ga": -0.21}, "charges_of_unlike_sites_e": {"Ga1": -0.36, "Ga2": -0.17}, "mean_basin_volumes_Å3": {"Zr": 14.9, "Cu": 13.3, "Ga": 17.7}}, "structure": {"cell": {"a": 4.221, "c": 6.566}, "sites": [["Zr", "1a", 0, 0, 0], ["Cu", "1b", 0, 0, 0.5], ["Ga", "1c", 0.5, 0.5, 0], ["Ga", "4i", 0, 0.5, 0.2986]], "relaxed_in": "r²SCAN", "starting_structure": "a calculated one from the Alexandria database"}, "ground_state": {"method": "r²SCAN", "program": "our DFT code", "energy_above_hull_meV_per_atom": 81, "magnetic_order": "none"}, "run_times": {"this_property": ["Our DFT code, r²SCAN single point with Bader charges (7 atoms, 720 k-points): 19 s on 4 vCPUs (AMD EPYC)."]}}